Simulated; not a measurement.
{"formula": "CeO2", "space_group": "Fm-3m", "property": "the optical frequencies, with the atoms that move in each", "method": {"name": "lattice dynamics at Γ, starting from the crystal as relaxed in rVV10", "program": "VASP 6.6.1", "run_in": "rVV10", "as_run": ["VASP calculated the vibrations at Γ from displacements in rVV10, for the relaxed crystal."], "in_general": "The harmonic frequencies at the zone centre of the primitive cell are calculated in the ground state's own method and magnetic order, for a metal or an insulator. They leave out the longitudinal shift, anharmonicity and the rest of the zone, so they can't show that a crystal is stable. Against 15 or more crystals' measurements, r²SCAN's and HSE06's highest frequency was typically 2 or 3% off, more if soft. Our DFT code gives the force constants, or VASP the forces on displaced atoms, from which our own scripts take them. The scripts impose the crystal's symmetry and the acoustic sum rule, and find the modes."}, "notes": ["VASP calculated the vibrations at Γ from displacements in rVV10, for the relaxed crystal."], "values": {"lowest_optical_vibration_at_Γ_in_cm⁻¹": 265, "highest_vibration_at_Γ_without_the_longitudinal_shift_in_cm⁻¹": 422}, "structure": {"cell": {"a": 5.504}, "sites": [["Ce", "4a", 0, 0, 0], ["O", "8c", 0.25, 0.25, 0.25]], "relaxed_in": "rVV10", "starting_structure": "a measured one from the Crystallography Open Database"}, "notes_on_the_results": {"notes": ["Optical vibrations at Γ in cm⁻¹, each with the element that has the largest share of its kinetic energy: 265 (×3, 81% O), 422 (×3, 100% O). In a polar crystal these are the transverse frequencies.", "Each element's frequency in cm⁻¹, if one of its atoms moved in every primitive cell, all in step, with the other atoms held, as a root mean square over sites and directions: Ce 114 and O 343. That leaves out the forces between an atom and its own copies, the nearest 3.9 Å away, so an atom that moved alone could be far faster. The root mean square of all the frequencies at Γ, with the three acoustic ones as zero, is 287 cm⁻¹."]}, "run_times": {"this_calculation": ["VASP, rVV10 forces in one displaced cell for Γ phonons, 2 runs (3 atoms, 7×7×7 k-mesh): 36 to 42 s each on 16 vCPUs."]}}